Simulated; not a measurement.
{"formula": "FrAmI3", "space_group": "Cmcm", "property": "effective masses", "method": {"name": "r²SCAN+rVV10 without spin–orbit coupling or phonons, as the bare bands' conductivity masses, averaged over each edge's carriers at 300 K", "program": "The DFT code and BoltzTraP2 26.3.1"}, "notes": ["A carrier's mass is the harmonic mean over directions.", "The distance to the next band is the least at one k-point, among the states within 0.1 eV of the edge.", "A density-of-states mass is that of one band with both spins which would hold as many carriers.", "The moments are held in their order, which a real crystal may have lost at 300 K. Another order, even of nearly the same energy, can halve or double a heavy mass.", "In reality an actinide's 5f bands are much changed by spin–orbit coupling and by correlation, which are left out, so the figures for any edge that is made of them are only a rough guide.", "Coordinates of k are in the reciprocal axes of the conventional cell.", "The remaining notes are on the crystal's structure and ground state.", "Nearly all the compounds of Am and Fr from which the hull is built are copies of like elements' compounds, so a missing competing phase is likelier than usual.", "A partly filled 5f shell has several states in r²SCAN, and a calculation can end in one that is up to 0.1 eV per atom above the lowest, with another gap and another ranking of the magnetic orders. In our tests against measurement, r²SCAN bound trivalent americium too weakly, by about 0.8 eV for each Am atom, and tetravalent by 0.4. So it can make americium divalent where it really isn't.", "The ground state's moments on americium are the spins alone, without the orbital moments that spin–orbit coupling brings. In trivalent americium, the usual kind, the orbital moment cancels the spin, so americium may really have no moment.", "r²SCAN puts the filled 5f levels of americium too high and the empty ones too low, so the real gap may be much wider than r²SCAN's, as it was by 1.5 to 2 eV in our tests of three dioxides.", "The ground state's two gaps alone don't show whether spin–orbit coupling has inverted the bands.", "With spin–orbit coupling a gap in r²SCAN+rVV10 is usually too narrow, unless the bands are inverted, so it needn't be nearer the real one than the gap without.", "r²SCAN+rVV10 can choose the wrong magnetic order, or give one to a crystal that really has none."], "caution": "Some of these results are doubtful; see the notes after them.", "values": {"electron_mass_mₑ": 0.51, "electron_masses_by_direction_mₑ": {"along a": 0.24, "along b": 0.81, "along c": 2.0}, "electron_density_of_states_mass_mₑ": 0.44, "effective_density_of_conduction_states_at_300_K_per_cm3": 7.3e+18, "conduction_bottom_at": "zone-boundary point k = (0, 1, 0)", "distance_to_the_next_conduction_band_of_its_spin_eV": 0.04, "distance_to_the_conduction_bottom_of_the_other_spin_eV": 0.62, "hole_mass_mₑ": 4.9, "hole_masses_by_direction_mₑ": {"along a": 2.6, "along c": 5.2, "along b": 25}, "hole_density_of_states_mass_mₑ": 5.2, "effective_density_of_valence_states_at_300_K_per_cm3": 3e+20, "valence_top_at": "Γ", "distance_to_the_next_valence_band_of_its_spin_eV": 0.0, "distance_to_the_valence_top_of_the_other_spin_eV": 2.74}, "structure": {"cell": {"a": 4.72, "b": 15.635, "c": 12.47}, "sites": [["Fr", "4c", 0, 0.252, 0.25], ["Am", "4a", 0, 0, 0], ["I", "4c", 0, 0.9529, 0.25], ["I", "8f", 0, 0.3619, 0.5406]], "relaxed_in": "r²SCAN+rVV10", "starting_structure": "a guess, made by putting other elements into another crystal's structure, with its cell estimated from like compounds, by learned potentials and a fit to DFT's volumes"}, "ground_state": {"method": "r²SCAN+rVV10", "program": "dft", "energy_above_hull_meV_per_atom": 4, "magnetic_order": "ferromagnetic", "kind_of_order_is_decided_in_this_method": false}, "notes_on_the_results": {"notes": ["Spin–orbit coupling, which is left out, takes much of r²SCAN+rVV10's gap, so the real masses may be far from these, and even several times lighter.", "The gap of these bands, 0.86 eV, is well under HSE06's, 2.10, so a light band's mass is probably too light.", "The remaining notes are on the crystal's structure and ground state.", "The magnetic order is undecided, since the lowest states are too close to rank with confidence.", "The gap depends on the order: in r²SCAN+rVV10 and on the same k-points, another state, with opposed spins and no net moment, has a gap that is 0.14 eV wider."], "on_the_method": {"known_error": "We have no test on magnets or on bands as narrow as its holes', whose masses depend strongly on the functional, and whose real carriers often hop as small polarons."}}, "run_times": {"this_property": ["r²SCAN+rVV10 single point with band energies, 6 runs (10 atoms, 96 k-points, spin-polarised): from 76 s (bands at 142 k-points) to 8.3 min (bands at 320 k-points) on 16 vCPUs, summing to 20 min.", "BoltzTraP2, band interpolation and Boltzmann transport (10 atoms, 16 bands, 509 irreducible k-points): 10 s on 4 vCPUs (AMD EPYC).", "Together these used 5.3 vCPU-hours."]}}